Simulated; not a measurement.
{"formula": "Sr2ZnSi", "space_group": "P2_1/m", "property": "electric field gradients and quadrupole couplings", "method": {"name": "r²SCAN", "program": "dft", "known_error": "In our tests on 74 crystals, 83 quadrupole couplings of various elements lay typically 10% from the measured ones, and within 25% four times in five, though small ones can be far off."}, "notes": ["The gradients are for atoms at rest. Vzz is the tensor's principal value of largest size. A coupling is the size of eQVzz/h, for the isotope's tabulated quadrupole moment Q (Stone, IAEA, INDC(NDS)-0833, 2021). A site's number counts its element's sites in the structure's order."], "caution": "Some of these results are doubtful; see the notes after them.", "structure": {"cell": {"a": 6.542, "b": 4.351, "c": 8.822, "beta": 109.9}, "sites": [["Sr", "2e", 0.2084, 0.25, 0.422], ["Sr", "2e", 0.2227, 0.25, 0.9353], ["Zn", "2e", 0.6023, 0.25, 0.7722], ["Si", "2e", 0.6313, 0.25, 0.2842]], "relaxed_in": "r²SCAN", "starting_structure": "a calculated one from the Alexandria database"}, "values": {"sites": {"Sr1": {"Vzz_1e21_V_per_m2": -0.66, "asymmetry": 0.9, "isotope": "87Sr", "quadrupole_coupling_size_MHz": 4.84, "highest_NQR_line_MHz": 0.752}, "Sr2": {"Vzz_1e21_V_per_m2": 0.77, "asymmetry": 0.45, "isotope": "87Sr", "quadrupole_coupling_size_MHz": 5.68, "highest_NQR_line_MHz": 0.931}, "Zn": {"Vzz_1e21_V_per_m2": 12.5, "asymmetry": 0.05, "Vzz_axis": "along c", "isotope": "67Zn", "quadrupole_coupling_size_MHz": 36.8, "highest_NQR_line_MHz": 11.0}, "Si": {"Vzz_1e21_V_per_m2": -0.74, "asymmetry": 0.13}}}, "ground_state": {"method": "r²SCAN", "program": "dft", "energy_above_hull_meV_per_atom": 30, "magnetic_order": "none"}, "notes_on_the_results": {"notes": ["At Sr1, Sr2 and Si, a coarser mesh of k-points may change the gradient by up to a quarter, or by 0.04 × 10²¹ V/m² where it is small.", "Where the asymmetry is near 1, Vzz's sign and axis say little.", "The remaining notes are on the crystal's structure and ground state.", "The ground state's bands, in r²SCAN, touch or overlap only slightly, and that functional can close a real gap."]}, "run_times": {"this_property": ["r²SCAN single point with electric field gradients, 2 runs (8 atoms): 14 s (864 k-points) and 25 s (1,680 k-points) on 16 vCPUs (AMD EPYC)."]}}